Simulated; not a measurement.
{"formula": "RbBr", "space_group": "Fm-3m", "property": "the gap in a hybrid made for molecules, with unscreened exchange at long range", "method": {"name": "a long-range corrected hybrid, starting from the crystal as relaxed in r²SCAN+rVV10", "program": "dft", "settings": {"hybrid": "CAM-B3LYP"}, "run_in": "CAM-B3LYP", "as_run": ["The DFT code calculated the crystal as relaxed in r²SCAN+rVV10, with no atom moved, in CAM-B3LYP, which has 19% exact exchange at short range and 65% at long range, with parameters fitted to molecules."], "in_general": "CAM-B3LYP (Yanai et al., 2004) and LC-ωPBE (Vydrov and Scuseria, 2006) lack a crystal's screening. Spin–orbit coupling and zero-point motion are left out. Allowing for those, in our tests CAM-B3LYP's gaps were 1 to 3 eV too wide in semiconductors and main-group oxides, and LC-ωPBE's 4 to 5, reaching 5 and 7 with partly filled d shells. CAM-B3LYP was within about 1 eV in alkali halides and alkaline-earth fluorides. The DFT code gives the levels and the moments. Our own scripts find the band edges, taking levels between the k-mesh's points from a like hybrid of shorter range."}, "notes": ["The DFT code calculated the crystal as relaxed in r²SCAN+rVV10, with no atom moved, in CAM-B3LYP, which has 19% exact exchange at short range and 65% at long range, with parameters fitted to molecules."], "values": {"band_gap_by_CAM-B3LYP_in_eV": 8.28}, "structure": {"cell": {"a": 6.847}, "sites": [["Rb", "4a", 0, 0, 0], ["Br", "4b", 0.5, 0.5, 0.5]], "relaxed_in": "r²SCAN+rVV10", "starting_structure": "a measured one from the Crystallography Open Database"}, "notes_on_the_results": {"notes": ["Band gap (CAM-B3LYP): 8.28 eV, direct, at Γ. r²SCAN+rVV10's own gap is 4.86 eV, and direct."]}, "run_times": {"this_calculation": ["CAM-B3LYP single point (2 atoms, 4×4×4 k-mesh): 11 s on 16 vCPUs (Intel Xeon)."]}}